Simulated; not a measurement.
{"formula": "YMn2GaC", "space_group": "Cmcm", "property": "magnetic moments under pressure", "method": {"name": "r²SCAN, from cells of slightly less and more volume with the shape and atoms relaxed, at 0 K", "program": "dft", "known_error": "In our tests of r²SCAN on three strongly magnetic metals, the net moment's fall with pressure was within 12% of the measured one in two of them, but three times too small in YFe₂, and in 29 crystals whose d ln m/d ln V was 1 or more, another meta-GGA found no magnetic order in half, and typically differed by a factor of two in the rest."}, "notes": ["r²SCAN can give V, Cr or Mn moments that are too large, or that the real metal lacks, and may then make it far too soft. In one test, on ten metals in which a third or more of the atoms were of those elements and had at least 1 μB, three bulk moduli were 24 to 43% below the measured ones, and the rest within 18%.", "The remaining notes are on the crystal's structure and ground state.", "r²SCAN can give a metal moments that are too large, or that the real one lacks, and can choose the wrong order."], "values": {"log_moment_slope_with_log_volume": 1.35, "hydrostatic_bulk_modulus_GPa": 93.2}, "structure": {"cell": {"a": 3.805, "b": 10.936, "c": 7.323}, "sites": [["Y", "4c", 0, 0.4561, 0.25], ["Mn", "8f", 0, 0.1654, 0.06], ["Ga", "4c", 0, 0.7374, 0.25], ["C", "4a", 0, 0, 0]], "relaxed_in": "r²SCAN", "starting_structure": "a guess, made by putting other elements into a structure that a learned potential had relaxed, and scaling its cell"}, "ground_state": {"method": "r²SCAN", "program": "dft", "energy_above_hull_meV_per_atom": 58, "magnetic_order": "antiferromagnetic"}, "notes_on_the_results": {"notes": ["With 2% less and more volume (steps of 0.02 in ln V), and the shape and atoms relaxed, in the same magnetic order, the pressure changes by +1.94 and −1.78 GPa, which is a bulk modulus of 93.2 GPa. Each 1% of volume changes a by 0.25%, b by 0.41% and c by 0.34%.", "The integral of the spin density's size, which is 1.41 μB per atom, changes by −2.77% when squeezed and by +2.63% when stretched, so d ln m/d ln V is 1.35."]}, "run_times": {"this_property": ["r²SCAN relaxation in a fixed cell, 6 runs (20 atoms, 300 k-points, spin-polarised): from 41 s (4 steps) to 2.4 min (5 steps) on 16 vCPUs, summing to 7.1 min."]}}